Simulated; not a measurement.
{"formula": "LaFe9Si4", "space_group": "I4/mcm", "property": "vacancy", "of": {"defect": "Fe vacancy", "site": ["Fe", "4d", 0, 0.5, 0], "charge": 0}, "method": {"name": "r²SCAN supercell, relaxed in a fixed cell", "program": "dft", "known_error": "In 25 pure metals the vacancy's energy was 0.3 eV from the measured one on average and up to 1.1 eV off; no alloy or metallic compound was checked, and of magnetic compounds only two oxides, whose O vacancies were 0.3 and 0.9 eV too high."}, "notes": ["It is in a ferromagnetic supercell of 56 atoms that repeats every 8.2 Å.", "In the compound the chemical potential of Fe is at most its element's, and wherever it is lower, the vacancy costs less by as much.", "An element's sites are numbered in the order in which the structure lists them.", "The remaining notes are on the crystal's structure and ground state.", "r²SCAN puts the magnetic metals Cr, Fe and Co too low in energy beside many of their compounds, so one that has been made can seem unstable, most of all where that element is among its competing phases.", "r²SCAN can give a metal moments that are too large, or that the real one lacks, and can choose the wrong order."], "structure": {"cell": {"a": 8.052, "c": 11.68}, "sites": [["La", "4a", 0, 0, 0.25], ["Fe", "4d", 0, 0.5, 0], ["Fe", "16k", 0.0635, 0.2029, 0], ["Fe", "16l", 0.1148, 0.6148, 0.3219], ["Si", "16l", 0.1786, 0.6786, 0.1201]], "relaxed_in": "r²SCAN", "starting_structure": "a calculated one from the Materials Project"}, "values": {"formation_energy_with_its_atom_put_in_its_element_eV": 1.07, "the_same_with_no_atom_moved_eV": 1.44, "element_as": "ferromagnetic bcc Fe (space group Im-3m)", "change_of_net_moment_muB": -1.5}, "ground_state": {"method": "r²SCAN", "program": "dft", "energy_above_hull_meV_per_atom": 33, "magnetic_order": "ferromagnetic"}, "notes_on_the_results": {"notes": ["Of the sites that DFT relaxed, the cheapest is Fe1.", "Relaxing moves the nearest atoms: 8 Fe by 0.10 Å inwards on average; 4 Si by 0.02 Å inwards.", "A learned potential (PET-OMat) gave DFT its first guesses, and found no other low minimum by pushing the atoms around this vacancy. Also relaxed: Fe2, 0.41 eV higher (its largest move is Fe's 0.22 Å); Fe3, 0.46 eV higher (its largest move is Fe's 0.12 Å). That comparison is only on the relaxation's coarser k-points."]}, "run_times": {"this_property": ["The learned potential PET-OMat, relaxations of a supercell with a vacancy (55 atoms, 3 defect positions): 39 s on 16 vCPUs (AMD EPYC).", "r²SCAN relaxation in a fixed cell, 4 runs (32 k-points, spin-polarised): from 64 s (55 atoms, 4 steps) to 3.0 min (55 atoms, 5 steps) on 16 vCPUs (AMD EPYC), summing to 7.6 min.", "r²SCAN single point, 6 runs (spin-polarised): from 17 s (28 atoms, 4×4×4 k-mesh) to 2.2 min (55 atoms, 192 k-points) on 16 vCPUs (AMD EPYC), summing to 7.2 min.", "Together these used 4.1 vCPU-hours.", "Its runs, timed or not, include those on the perfect crystal, but not any shared ones behind its element's energy."]}}